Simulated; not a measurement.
{"formula": "La2ZnPdO6", "space_group": "R-3", "property": "effective masses", "method": {"name": "r²SCAN without spin–orbit coupling or phonons, as the bare bands' conductivity masses, averaged over each edge's carriers at 300 K", "program": "The DFT code and BoltzTraP2 26.3.1", "known_error": "We have no test on the edges of a gap that may lie between d levels, whose masses depend strongly on the functional."}, "notes": ["A carrier's mass is the harmonic mean over directions.", "The distance to the next band is the least at one k-point, among the states within 0.1 eV of the edge.", "Coordinates of k are in the reciprocal axes of the conventional cell.", "The remaining notes are on the crystal's structure and ground state.", "The gap of an oxide of Zn, Cd, In or tetravalent Sn in r²SCAN is often half the real one."], "caution": "Some of these results are doubtful; see the notes after them.", "values": {"electron_mass_mₑ": 1.4, "electron_masses_by_direction_mₑ": {"in the ab plane": 1.5, "along c": 1.1}, "electron_density_of_states_mass_mₑ": 3.1, "effective_density_of_conduction_states_at_300_K_per_cm3": 1.4e+20, "conduction_bottom_at": "zone-boundary point k = (0, 0.5, 1)", "distance_to_the_next_conduction_band_eV": 1.12, "hole_mass_mₑ": 3.0, "hole_masses_by_direction_mₑ": {"in the ab plane": 3.1, "along c": 2.6}, "hole_density_of_states_mass_mₑ": 6.1, "effective_density_of_valence_states_at_300_K_per_cm3": 3.8e+20, "valence_top_at": "zone-boundary point k = (0, 0.5, 1)", "distance_to_the_next_valence_band_eV": 0.19}, "structure": {"cell": {"a": 5.671, "c": 13.312}, "sites": [["La", "6c", 0, 0, 0.2508], ["Zn", "3a", 0, 0, 0], ["Pd", "3b", 0, 0, 0.5], ["O", "18f", 0.006, 0.4252, 0.2501]], "relaxed_in": "r²SCAN", "starting_structure": "a calculated one from the Alexandria database"}, "ground_state": {"method": "r²SCAN", "program": "dft", "energy_above_hull_meV_per_atom": 9, "magnetic_order": "none"}, "notes_on_the_results": {"notes": ["The gap of these bands, 1.80 eV, is well under HSE06's with spin–orbit coupling, 3.05, so their edges may be other states than the real ones, or have other shapes.", "The remaining notes are on the crystal's structure and ground state.", "The crystal lies 9 meV per atom above another structure of this formula, one from Alexandria in space group P2_1/c."]}, "run_times": {"this_property": ["r²SCAN single point with band energies (10 atoms, 4×4×4 k-mesh, bands at 78 k-points): 8 s on 4 vCPUs (AMD EPYC).", "r²SCAN single point with band energies, 4 runs (10 atoms, 4×4×4 k-mesh): from 6 s (bands at 283 k-points) to 11 s (bands at 320 k-points) on 16 vCPUs, summing to 33 s.", "BoltzTraP2, band interpolation and Boltzmann transport (10 atoms, 5 bands, 602 irreducible k-points): 7 s on 4 vCPUs (AMD EPYC).", "Together these used 9.8 vCPU-minutes."]}}